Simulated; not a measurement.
{"formula": "KBiF6", "space_group": "Ia-3", "property": "infrared spectrum", "method": {"name": "r²SCAN, from the harmonic vibrations at Γ and the Born charges", "program": "dft", "known_error": "In our tests of r²SCAN on 200 measured infrared and Raman lines of 41 crystals, half of the frequencies were within 1.6% and nine in ten within 7%, soft ones worst, but no intensity was compared with a measurement."}, "notes": ["By symmetry, the optical modes are 3Ag + 3Eg + 9Tg, seen in Raman spectra alone; 14Tu, seen in infrared spectra alone; and 5Au + 5Eu, seen in neither.", "Only a few kinds of bond are examined in naming a mode's motion, so it may also stretch others.", "The lines are at their harmonic, transverse frequencies, and a negative one is imaginary. Stability away from Γ wasn't calculated. Intensities are areas, averaged over directions and for a mole of the formula as it's written. A relative one has the largest as 100, and is null where symmetry forbids the line. Only the main shares of the kinetic energy are given.", "The values leave out spin–orbit coupling.", "The remaining notes are on the crystal's structure and ground state.", "The gap of a halide in r²SCAN is typically 25 to 35% too narrow, by our tests."], "values": {"infrared_active_lines": 14, "strongest_line_cm-1": null, "as_calculated_for_the_unstable_structure": {"strongest_line_cm-1": 551, "its_intensity_km_per_mol": 557, "total_intensity_km_per_mol": 1079, "highest_polar_longitudinal_frequency_cm-1": 589, "lines": [{"frequency_cm-1": -27, "symmetry": "Tu", "relative_intensity": 4, "raman_active": false, "kinetic_energy": "K 42%, Bi 36%, F 22%", "motion": "shifts BiF₆ groups"}, {"frequency_cm-1": 34, "symmetry": "Eu", "relative_intensity": null, "raman_active": false, "kinetic_energy": "Bi 64%, F 24%", "motion": "shifts BiF₆ groups"}, {"frequency_cm-1": 37, "symmetry": "Tu", "relative_intensity": 0, "raman_active": false, "kinetic_energy": "Bi 65%, F 28%", "motion": "shifts BiF₆ groups"}, {"frequency_cm-1": 44, "symmetry": "Au", "relative_intensity": null, "raman_active": false, "kinetic_energy": "K 55%, Bi 37%"}, {"frequency_cm-1": 49, "symmetry": "Au", "relative_intensity": null, "raman_active": false, "kinetic_energy": "K 39%, F 31%, Bi 30%", "motion": "shifts BiF₆ groups"}, {"frequency_cm-1": 60, "symmetry": "Tg", "relative_intensity": null, "raman_active": true, "kinetic_energy": "F 100%", "motion": "turns BiF₆ groups"}, {"frequency_cm-1": 68, "symmetry": "Tg", "relative_intensity": null, "raman_active": true, "kinetic_energy": "F 100%", "motion": "turns BiF₆ groups"}, {"frequency_cm-1": 76, "symmetry": "Eg", "relative_intensity": null, "raman_active": true, "kinetic_energy": "F 100%", "motion": "turns BiF₆ groups"}, {"frequency_cm-1": 77, "symmetry": "Tu", "relative_intensity": 6, "raman_active": false, "kinetic_energy": "K 51%, Bi 27%, F 22%"}, {"frequency_cm-1": 79, "symmetry": "Tg", "relative_intensity": null, "raman_active": true, "kinetic_energy": "F 100%", "motion": "turns BiF₆ groups"}, {"frequency_cm-1": 89, "symmetry": "Ag", "relative_intensity": null, "raman_active": true, "kinetic_energy": "F 100%", "motion": "turns BiF₆ groups"}, {"frequency_cm-1": 117, "symmetry": "Tu", "relative_intensity": 2, "raman_active": false, "kinetic_energy": "F 52%, K 44%"}, {"frequency_cm-1": 124, "symmetry": "Tu", "relative_intensity": 14, "raman_active": false, "kinetic_energy": "K 52%, F 46%"}, {"frequency_cm-1": 134, "symmetry": "Tu", "relative_intensity": 1, "raman_active": false, "kinetic_energy": "F 77%, K 22%", "motion": "bends BiF₆ groups"}, {"frequency_cm-1": 134, "symmetry": "Eu", "relative_intensity": null, "raman_active": false, "kinetic_energy": "F 48%, K 46%"}, {"frequency_cm-1": 149, "symmetry": "Au", "relative_intensity": null, "raman_active": false, "kinetic_energy": "F 99%", "motion": "bends BiF₆ groups"}, {"frequency_cm-1": 152, "symmetry": "Tu", "relative_intensity": 3, "raman_active": false, "kinetic_energy": "F 85%", "motion": "bends BiF₆ groups"}, {"frequency_cm-1": 161, "symmetry": "Tu", "relative_intensity": 4, "raman_active": false, "kinetic_energy": "F 58%, K 39%"}, {"frequency_cm-1": 164, "symmetry": "Eu", "relative_intensity": null, "raman_active": false, "kinetic_energy": "F 66%, K 33%", "motion": "bends BiF₆ groups"}, {"frequency_cm-1": 186, "symmetry": "Tu", "relative_intensity": 29, "raman_active": false, "kinetic_energy": "F 77%, Bi 22%", "motion": "bends BiF₆ groups"}, {"frequency_cm-1": 201, "symmetry": "Tg", "relative_intensity": null, "raman_active": true, "kinetic_energy": "F 100%", "motion": "bends BiF₆ groups"}, {"frequency_cm-1": 204, "symmetry": "Tu", "relative_intensity": 5, "raman_active": false, "kinetic_energy": "F 71%, Bi 22%", "motion": "bends BiF₆ groups"}, {"frequency_cm-1": 220, "symmetry": "Tg", "relative_intensity": null, "raman_active": true, "kinetic_energy": "F 100%", "motion": "bends BiF₆ groups"}, {"frequency_cm-1": 222, "symmetry": "Ag", "relative_intensity": null, "raman_active": true, "kinetic_energy": "F 100%", "motion": "bends BiF₆ groups"}, {"frequency_cm-1": 226, "symmetry": "Tg", "relative_intensity": null, "raman_active": true, "kinetic_energy": "F 100%", "motion": "bends BiF₆ groups"}, {"frequency_cm-1": 231, "symmetry": "Eu", "relative_intensity": null, "raman_active": false, "kinetic_energy": "F 77%, Bi 15%", "motion": "bends BiF₆ groups"}, {"frequency_cm-1": 234, "symmetry": "Eg", "relative_intensity": null, "raman_active": true, "kinetic_energy": "F 100%", "motion": "bends BiF₆ groups"}, {"frequency_cm-1": 241, "symmetry": "Tu", "relative_intensity": 3, "raman_active": false, "kinetic_energy": "F 73%, Bi 17%", "motion": "bends BiF₆ groups"}, {"frequency_cm-1": 245, "symmetry": "Au", "relative_intensity": null, "raman_active": false, "kinetic_energy": "F 76%, Bi 18%", "motion": "bends BiF₆ groups"}, {"frequency_cm-1": 510, "symmetry": "Tg", "relative_intensity": null, "raman_active": true, "kinetic_energy": "F 100%", "motion": "stretches Bi–F antisymmetrically"}, {"frequency_cm-1": 515, "symmetry": "Eg", "relative_intensity": null, "raman_active": true, "kinetic_energy": "F 100%", "motion": "stretches Bi–F antisymmetrically"}, {"frequency_cm-1": 534, "symmetry": "Tg", "relative_intensity": null, "raman_active": true, "kinetic_energy": "F 100%", "motion": "stretches Bi–F antisymmetrically"}, {"frequency_cm-1": 544, "symmetry": "Tu", "relative_intensity": 8, "raman_active": false, "kinetic_energy": "F 87%", "motion": "stretches Bi–F antisymmetrically"}, {"frequency_cm-1": 551, "symmetry": "Tu", "relative_intensity": 100, "raman_active": false, "kinetic_energy": "F 86%", "motion": "stretches Bi–F antisymmetrically"}, {"frequency_cm-1": 561, "symmetry": "Ag", "relative_intensity": null, "raman_active": true, "kinetic_energy": "F 100%", "motion": "stretches Bi–F symmetrically"}, {"frequency_cm-1": 561, "symmetry": "Tg", "relative_intensity": null, "raman_active": true, "kinetic_energy": "F 100%", "motion": "stretches Bi–F symmetrically"}, {"frequency_cm-1": 562, "symmetry": "Eu", "relative_intensity": null, "raman_active": false, "kinetic_energy": "F 85%", "motion": "stretches Bi–F antisymmetrically"}, {"frequency_cm-1": 562, "symmetry": "Au", "relative_intensity": null, "raman_active": false, "kinetic_energy": "F 85%, Bi 15%", "motion": "stretches Bi–F antisymmetrically"}, {"frequency_cm-1": 563, "symmetry": "Tu", "relative_intensity": 11, "raman_active": false, "kinetic_energy": "F 85%", "motion": "stretches Bi–F antisymmetrically"}]}}, "structure": {"cell": {"a": 10.32}, "sites": [["K", "8a", 0, 0, 0], ["Bi", "8b", 0.25, 0.25, 0.25], ["F", "48e", 0.1014, 0.14, 0.3093]], "relaxed_in": "r²SCAN", "starting_structure": "a calculated one from the Materials Project"}, "ground_state": {"method": "r²SCAN", "program": "dft", "energy_above_hull_meV_per_atom": 0, "magnetic_order": "none"}, "notes_on_the_results": {"notes": ["No line or strength counts as a value, since the structure is unstable.", "The Born charges, as means over directions and each element's atoms, are 1.29 for K, 3.77 for Bi and −0.84 for F. A line's dipole needn't follow from the mean Born charges, since their principal values run from −1.30 to −0.61 for F.", "An imaginary frequency means that in r²SCAN the crystal would distort along that vibration. Moving the atoms along the vibration at 27i cm⁻¹ would lower the space group to Iba2 or R3, or further, depending on how its components are combined."]}, "run_times": {"this_property": ["r²SCAN DFPT Γ-point phonons, permittivity and Born charges with their ground state (32 atoms, 3×3×3 k-mesh, further k-points of its own for the field's response): 88 s on 16 vCPUs (AMD EPYC)."]}}